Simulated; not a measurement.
{"formula": "La2Si2I", "space_group": "Imma", "property": "optical response and colour of a metal", "method": {"name": "r²SCAN+rVV10", "program": "dft", "known_error": "In our tests on 21 metals, its reflectance near 633 nm missed the measured one by 4 percentage points in the median, but by 19 to 28 in copper, TiN and AuAl₂, and in an earlier test by 38 in VN."}, "notes": ["The spectrum is that of independent particles, without local fields or spin–orbit coupling. The free electrons' damping isn't calculated, but taken as 0.1 eV. The transitions between bands are smeared by 0.1 eV, and their lifetimes, which would smooth peaks and dips, are left out.", "A reflectance is a flat surface's at normal incidence, and the colour is that of its mirror reflection in daylight. They and ε are means over polarisations. The film is free-standing and has that mean ε, and the sunlight is AM1.5G. The sphere is far smaller than the wavelength, and a value for a range is a mean over photon energy. The dip is the lowest clear local minimum from 390 to 750 nm, and its place is only rough.", "r²SCAN+rVV10 misplaces the f levels of La, so the transitions from or to them are unreliable.", "The lowest plasmon is taken as the first energy at which ε₁ rises through zero with an ε₂ under 2, or under 5 if that zero is sharp. The strongest peak of energy loss can lie far higher. Over 8 eV ε₁ often grazes zero, so the plasmon can be many eV wide, and another zero could have counted. Its energy hasn't been tested against measurement."], "values": {"unscreened_plasma_energy_of_free_electrons_eV": 2.71, "least_unscreened_plasma_energy_over_polarisations_eV": 1.15, "polarisation_of_plasmon_and_onset": "along a", "lowest_plasmon_eV": 14.58, "interband_onset_eV": null, "reflectance_percent": {"450 nm": 32, "550 nm": 39, "633 nm": 46, "650 nm": 47}, "permittivity_at_633_nm": {"ε1": 2.8, "ε2": 14}, "dip_in_reflectance": {"wavelength_nm": 410, "reflectance_percent": 30}, "interband_ε2": {"0.5 eV": 14, "0.75 eV": 11, "1 eV": 11, "1.25 eV": 11, "1.5 eV": 13, "2 eV": 13, "3 eV": 6.3, "5 eV": 7.7}, "colour_CIELAB": {"L*": 69, "a*": 3, "b*": 9, "C*": 10}, "sunlight_absorbed_by_an_opaque_piece_percent": 58, "daylight_through_a_10_nm_film_percent": 40, "width_of_hyperbolic_range_eV": 0.41, "absorption_of_a_small_sphere_in_water_um2_per_um3": {"400 to 700 nm": 17, "700 to 1350 nm": 5.4}, "mean_interband_ε2_from_800_to_2500_nm": 11}, "structure": {"cell": {"a": 8.344, "b": 17.814, "c": 3.943}, "sites": [["La", "8g", 0.25, 0.0995, 0.25], ["Si", "8h", 0, 0.0385, 0.75], ["I", "4e", 0, 0.25, 0.2423]], "relaxed_in": "r²SCAN+rVV10", "starting_structure": "a calculated one from the Alexandria database"}, "ground_state": {"method": "r²SCAN+rVV10", "program": "dft", "energy_above_hull_meV_per_atom": 33, "magnetic_order": "none"}, "notes_on_the_results": {"notes": ["The free electrons' plasma energy is 2.71 eV (3.9 along a, 1.1 along b and 2.4 along c). The plasmon is given for light polarised along a, where the crystal conducts best. That polarisation's ε₁ first rises through zero at 0.97 eV, but with an ε₂ of 7.5 that is too damped to count as a plasmon. The lowest zero that is sharp, or has little loss, is the plasmon at 14.58 eV.", "Up to 8 eV, the mean ε₂ of the transitions between bands has local peaks of 14 at 0.5 eV, 16 at 1.7 eV and 12 at 3.4 eV. For light polarised along a, the ε₂ of the transitions between bands is already over 1 at 0.3 eV, the lowest energy that is looked at, so no onset is given. A clear window, in which it stays under 1 just above the plasmon, is looked for only where the plasmon lies under 5 eV.", "At 633 nm, by axis, ε is −2.0 + 11i along a, 9.5 + 11i along b and 0.76 + 20i along c. Depending on the polarisation, it reflects 48% along a, 38% along b and 53% along c, a contrast of 15 points.", "Between 0.5 and 5 eV, a small sphere of it in water absorbs with its most prominent peak at 2.92 eV, where its cross-section for each volume is 19 μm² per μm³ and ε is −0.36 + 8.6i for the polarisation that absorbs most. By 5 eV that cross-section has risen further, to 56. The sphere's plasmon needs ε₁ near −3.5 and a small ε₂.", "From 0.37 eV to 0.78 eV the crystal is hyperbolic: ε₁ is negative for one polarisation and positive for another, and in both larger in size than ε₂. The loss matters least at 0.59 eV, where ε is −26 + 13i along a, 11 + 5.3i along b and 4.1 + 32i along c. Its lower end is set by the positive ε₁, and just beyond it ε is 6.3 + 6.4i along b. Its upper end is set by the negative ε₁, and just beyond it ε is −8.6 + 8.7i along a."]}, "run_times": {"this_property": ["r²SCAN+rVV10 single point with independent-particle optics (10 atoms, 240 k-points, 120-point k-mesh for the optics, 176 bands, k·p interpolation between the k-points): 78 s on 16 vCPUs (Intel Xeon)."]}}